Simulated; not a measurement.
{"formula": "K5CoO2Te", "space_group": "P4/mmm", "property": "refractive index and optical absorption", "method": {"name": "r²SCAN+rVV10 by independent particles, moved to HSE06's gap, without excitons, local fields, phonons or spin–orbit coupling", "program": "dft", "known_error": "We have no test on magnets, and in our tests on 54 other crystals with direct gaps over 1.2 eV, it missed the refractive index measured below the gap by 3% on average."}, "notes": ["The onsets share the error of HSE06's gap. In our tests on 44 magnetic insulators of 3d metals, HSE06 missed the measured gap, mostly an edge of absorption, by 0.7 eV on average, and was usually too wide.", "The remaining notes are on the crystal's structure and ground state.", "Without a U, the gap in r²SCAN+rVV10 of a compound with moments on an open d shell can be several times too narrow.", "r²SCAN+rVV10 can choose the wrong magnetic order, or give one to a crystal that really has none."], "caution": "Some of these results are doubtful; see the notes after them.", "structure": {"cell": {"a": 5.363, "c": 8.81}, "sites": [["K", "1a", 0, 0, 0], ["K", "4i", 0, 0.5, 0.2733], ["Co", "1b", 0, 0, 0.5], ["O", "2g", 0, 0, 0.3031], ["Te", "1c", 0.5, 0.5, 0]], "relaxed_in": "r²SCAN+rVV10", "starting_structure": "a calculated one, made by putting other elements into a structure from the Materials Project or the Crystallography Open Database and relaxing it with the learned potential PET-OMat"}, "values": {"refractive_index_at_long_wavelengths": 1.84, "electronic_permittivity": 3.38, "refractive_index_at_589_nm": 2.01, "refractive_index_at_589_nm_by_polarisation": {"across c": 2.09, "along c": 1.85}, "birefringence_at_long_wavelengths": 0.068, "birefringence_at_589_nm": 0.235, "abbe_number": null, "onset_of_direct_absorption_at_1_per_μm_eV": 2.23, "onset_above_band_gap_eV": 0.0, "onset_of_direct_absorption_at_10_per_μm_eV": 2.61, "direct_absorption_at_589_nm_per_μm": 0, "efficiency_of_an_ideal_solar_cell_0.5_μm_thick_by_direct_absorption_percent": 15.3}, "ground_state": {"method": "r²SCAN+rVV10", "program": "dft", "energy_above_hull_meV_per_atom": 0, "magnetic_order": "antiferromagnetic"}, "notes_on_the_results": {"notes": ["Every transition is moved up by 1.50 eV, which makes the least direct gap 2.23 eV, as in HSE06. That is also its band gap.", "The transition across r²SCAN+rVV10's least direct gap is weak: its Kane energy 2|p|²/m is 0.08 eV, as a mean over polarisations (0.12 across c and 0.00 along c). No transition at that point up to 3.0 eV higher has a mean Kane energy of 1 eV.", "Some polarisation reaches 1 per μm at 2.23 eV, but from 3.07 to 3.62 eV none does, and only at 3.73 eV do they all. By axis, it is first reached at 2.23 eV across c and 3.73 eV along c. In between, the strongest absorption falls back to 0.05 per μm, at 3.42 eV.", "Up to 9 eV, the mean ε₂, smoothed by 0.1 eV, has 5 peaks, of which the lowest in energy and the most prominent are 1.3 at 2.6 eV, 2.2 at 4.1 eV, 4.9 at 6.5 eV and 4.5 at 7.7 eV.", "The mean index rises by 0.0210 from 656 to 486 nm, for an Abbe number of 48.1, which doesn't count, since the crystal absorbs at or near those wavelengths.", "Sunlight (AM1.5G) offers 10.1 mA/cm² above the band gap of 2.23 eV, of which a film 500 nm thick on a mirror, with no reflection at its front, absorbs 8.6. With only the radiative loss of a perfect absorber with that gap, a film's efficiency would be 15.3%. That is as uncertain as the absorption near the edge.", "The shift exceeds the gap that it corrects, so the strength of the absorption near the edge is uncertain. Where that absorption is strong, the index is uncertain too, even at long wavelengths. In a magnet one shift for all transitions is crude, and those within an ion's own shell, which colour many such crystals, are missing. If p, d or f levels of Te form a band edge, spin–orbit coupling mixes them, which can brighten a weak or forbidden transition, though not one that parity forbids, and can shrink the spread between polarisations.", "A weaker band lies below the main absorption, and the onset at 1 per μm may be either's."]}, "run_times": {"this_property": ["HSE06 single point with band energies (18 atoms, 16 k-points, bands at 2 k-points, spin-polarised): 34 s on 16 vCPUs (AMD EPYC).", "r²SCAN+rVV10 single point with independent-particle optics (18 atoms, 75 k-points, 190 bands, k·p interpolation between the k-points, spin-polarised): 63 s on 16 vCPUs (Intel Xeon).", "r²SCAN+rVV10 single point with independent-particle optics (18 atoms, 75 k-points, 1 k-point for the optics, 38 empty bands, spin-polarised): 34 s on 16 vCPUs (AMD EPYC).", "Together these used 35 vCPU-minutes."]}}